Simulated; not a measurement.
{"formula": "EuCd2P2", "space_group": "P-3m1", "property": "magnetic ground state among collinear orders", "method": {"name": "r²SCAN", "program": "dft", "known_error": "On compounds whose moments are Eu's in our tests, it told rightly whether a magnet has a net moment or is an antiferromagnet in 40 of 65, gave a net moment to 25 of the 51 antiferromagnets, and gave moments to all 6 that have no magnetic order. Its competing phases and elements may have used one too. Put on one zero, their energies agreed within 0.13 meV per atom in nine of ten, but about one magnetic run in fifty ended in another state."}, "notes": ["The moments are spins alone, and a site's is that within a sphere whose radius is about 0.4 of its atom's shortest bond.", "r²SCAN can make the volume of a compound of divalent Eu 5% too small.", "r²SCAN can choose the wrong magnetic order in a metal."], "caution": "Some of these results are doubtful; see the notes after them.", "structure": {"cell": {"a": 4.335, "c": 7.112}, "sites": [["Eu", "1a", 0, 0, 0], ["Cd", "2d", "1/3", "2/3", 0.3618], ["P", "2d", "1/3", "2/3", 0.7532]], "relaxed_in": "r²SCAN", "starting_structure": "a calculated one from the Materials Project"}, "values": {"magnetic_order": "ferromagnetic", "kind_of_order_is_decided_in_this_method": false, "net_moment_μB_per_formula_unit": 7.0, "magnetisation_T": 0.7, "site_moments_μB": {"Eu": 6.83}, "list_of_orders": [{"order": "parallel spins", "energy_meV_per_magnetic_atom": 0}, {"order": "spins opposed in none of the Eu–Eu pairs at 4.34 Å and all at 7.11 Å", "energy_meV_per_magnetic_atom": 1.7}, {"order": "spins opposed in 2/3 of the Eu–Eu pairs at 4.34 Å and half at 7.11 Å", "energy_meV_per_magnetic_atom": 11.2}, {"order": "spins opposed in 2/3 of the Eu–Eu pairs at 4.34 Å and none at 7.11 Å", "energy_meV_per_magnetic_atom": 11.2}]}, "measured": ["The measured magnetic order is antiferromagnetic, in an A-type pattern with k = (0, 0, 1/2), by resonant x-ray scattering, at low temperature (Sunko et al., arXiv:2208.05499, 2022).", "A real order can be non-collinear, or repeat over a longer distance than any of the few arrangements that are calculated.", "Measured: saturation moment per atom 1.38 μB (trigonal CaAl2Si2-type, 1.8 K, magnetometry)."], "ground_state": {"method": "r²SCAN", "program": "dft", "energy_above_hull_meV_per_atom": 0}, "notes_on_the_results": {"notes": ["By their coarse meshes of k-points, the list's energies can be several meV off.", "The magnetic order is undecided, since the lowest states are too close to rank with confidence. One of them has opposed spins and no net moment, and the values are for another.", "This is the lowest state found from five collinear starts. The list's distances and energies, per Eu, are from rougher runs with fewer k-points, on the structure relaxed from parallel spins. With the full k-points, and relaxed only where that promised a gain, the best other state lies 1.8 meV per Eu higher. The list leaves out further states, from +11.2 up.", "It is a half-metal, with its gap in the minority spin. r²SCAN puts europium's filled 4f states too high, which often closes a gap, and then makes its magnetic order and spin polarisation unreliable. In that functional the crystal's electrons nearly fill whole bands, so the real one may well be a semiconductor."]}}